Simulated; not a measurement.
{"formula": "MgFe2O4", "space_group": "Imma", "property": "the band gap in the modified Becke–Johnson potential, a semilocal stand-in for a hybrid", "method": {"name": "the mBJ potential, starting from the crystal as relaxed in r²SCAN+U (U = 2.5 eV on Fe)", "program": "VASP 6.6.1", "run_in": "mBJ", "in_general": "Tran and Blaha's potential (2009) is made for gaps. It is self-consistent on the ground state's structure and magnetic order, without spin–orbit coupling. In our tests against measured gaps, it erred by 0.2 eV without bias for 29 common s–p semiconductors, where r²SCAN was 0.55 too low. mBJ averaged 0.7 too low for wide-gap insulators, 0.4 for empty d shells and 1.3 for copper(I). Open d shells can be far off. VASP gives the potential and its levels, and our own scripts find the band edges.", "caveats": ["The authors of mBJ fitted its two parameters to the measured band gaps of 23 solids, and this crystal may have been among them.", "The real crystal is a cubic spinel that is mostly inverse, with Mg and Fe mixed on the octahedral sites. This is an ordered model of the wholly inverse one, in Imma, whose a and b axes lie at 45° to the cube's."]}, "structure": {"cell": {"a": 5.928, "b": 5.93, "c": 8.367}, "sites": [["Mg", "4a", 0, 0, 0], ["Fe", "4c", 0.25, 0.25, 0.25], ["Fe", "4e", 0, 0.25, 0.6194], ["O", "8h", 0, 0.0133, 0.2483], ["O", "8i", 0.2406, 0.25, 0.0117]], "relaxed_in": "r²SCAN+U (U = 2.5 eV on Fe)", "starting_structure": "a guess, made by putting its elements into the structure of NiFe2O4 from the Materials Project"}, "values": {"band_gap_in_mBJ_in_eV": 2.01, "excess_of_the_least_direct_gap_over_the_band_gap_in_mBJ_in_eV": 0.49}, "notes_on_the_results": {"notes": ["Band gap in mBJ, by VASP, on the structure and in the magnetic order that r²SCAN+U gave: 2.01 eV, from the top of the valence bands at Γ in the spin of the positive moments to the bottom of the conduction bands at Γ in the other. The least direct gap within one spin is 2.50 eV, at Γ.", "The potential's strength c, which follows from the cell's mean of |∇ρ|/ρ, is 1.43. Becke and Johnson's own potential has c = 1.", "Band gap in r²SCAN+U itself, by our DFT code in the ground state: 1.83 eV, from the top of the valence bands at Γ in the spin of the positive moments to the bottom of the conduction bands at Γ in the other.", "Moments within atomic spheres in mBJ: Fe 3.84 to 3.98 μB (r²SCAN+U has 3.78 to 3.94)."]}, "run_times": {"this_calculation": ["VASP, mBJ ground state and band-edge search, including its r²SCAN start (14 atoms, 4×4×4 k-mesh, spin-polarised): 8.7 min on 16 vCPUs (AMD EPYC)."]}}